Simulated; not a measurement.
{"formula": "KSr2USe5", "space_group": "Immm", "property": "magnetic ground state among collinear orders", "method": {"name": "r²SCAN+rVV10", "program": "dft", "known_error": "On compounds of Ce, Yb and the actinides in our tests, it told rightly whether a magnet has a net moment or is an antiferromagnet in 29 of 41, and gave moments to 30 of 43 that have no magnetic order. Its competing phases and elements may have used any of our builds. Put on one zero, their energies agreed within 0.13 meV per atom in nine of ten, but about one magnetic run in fifty ended in another state."}, "notes": ["The moments are spins alone, and a site's is that within a sphere whose radius is about 0.4 of its atom's shortest bond.", "A label such as Se2 counts that element's sites, in the structure's order.", "The values with spin–orbit coupling rest on a further run, with no atom moved and the spins started along c. All the others leave it out. A small change in an actinide's spin doesn't show that the coupling matters little.", "A partly filled 5f shell has several states in r²SCAN, and a calculation can end in one that is up to 0.1 eV per atom above the lowest, with another gap and another ranking of the magnetic orders.", "The moments on uranium are the spins alone, without the orbital moment, which opposes the spin and is usually as large or larger. The real moments on uranium, and their order, may be quite different, or they may vanish.", "r²SCAN puts the filled 5f levels of uranium too high and the empty ones too low, so the real gap may be much wider than r²SCAN's.", "With spin–orbit coupling a gap in r²SCAN+rVV10 is usually too narrow, so it needn't be nearer the real one than the gap without."], "caution": "Some of these results are doubtful; see the notes after them.", "structure": {"cell": {"a": 5.288, "b": 7.61, "c": 14.804}, "sites": [["K", "2a", 0, 0, 0], ["Sr", "4j", 0.5, 0, 0.2917], ["U", "2c", 0.5, 0.5, 0], ["Se", "2d", 0.5, 0, 0.5], ["Se", "8l", 0, 0.2414, 0.3638]], "relaxed_in": "r²SCAN+rVV10", "starting_structure": "a calculated one from the Alexandria database"}, "values": {"magnetic_order": "antiferromagnetic", "kind_of_order_is_decided_in_this_method": false, "net_moment_μB_per_formula_unit": 0.0, "site_moments_μB": {"U": [1.26, -1.26], "Se2": [0.05, -0.05]}, "with_spin_orbit": {"sizes_of_spin_moments_μB": {"U": 1.15}}, "without_it_on_the_same_k_points": {"sizes_of_spin_moments_μB": {"U": 1.26}}, "list_of_orders": [{"order": "the ground state's order (spins opposed in all of the U–U pairs at 5.29 Å, all at 7.61 Å and half at 8.73 Å)", "energy_meV_per_magnetic_atom": -323}, {"order": "spins opposed in all of the U–U pairs at 5.29 Å, none at 7.61 Å and half at 8.73 Å", "energy_meV_per_magnetic_atom": -321}, {"order": "spins opposed in none of the U–U pairs at 5.29 Å, all at 7.61 Å and half at 8.73 Å", "energy_meV_per_magnetic_atom": -313}, {"order": "spins opposed in none of the U–U pairs at 5.29 Å, none at 7.61 Å and all at 8.73 Å", "energy_meV_per_magnetic_atom": -312}, {"order": "parallel spins", "energy_meV_per_magnetic_atom": 0}]}, "ground_state": {"method": "r²SCAN+rVV10", "program": "dft", "energy_above_hull_meV_per_atom": 115}, "notes_on_the_results": {"notes": ["By their coarse meshes of k-points, the list's energies can be several meV off.", "The magnetic order is undecided, since the states that were compared may fill their orbitals differently. The values are for the one that ends lowest. Spins are opposed in all of the U–U pairs at 5.29 Å and in all at 7.61 Å. The spins form alternating (110) layers, 4.3 Å apart. The pairs that Se bridges at over 140° are U–Se–U at 5.29 Å (180°), all opposed.", "This is the lowest state found from six collinear starts. The list's distances and energies, per U, are from rougher runs with fewer k-points, on the structure relaxed from parallel spins. With the two compared states relaxed and with the full k-points, this state lies 12.2 meV per U below parallel spins. The list leaves out the state without moments, which lies at +402. In the list, the state at 0 is a metal.", "Started afresh as the opposed orders were, parallel spins lie at −311 meV per U too, with another filling of the orbitals. So the differences from parallel spins in the list aren't couplings of the spins, and the order is in doubt."]}}